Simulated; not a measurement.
{"formula": "LaFeO3", "space_group": "Pnma", "property": "electric field gradients and quadrupole couplings", "method": {"name": "r²SCAN+U (U = 2.5 eV on Fe)", "program": "dft", "known_error": "In our tests on 74 crystals, none a known magnet or with a U, 83 quadrupole couplings lay typically 10% from the measured ones, but small ones can be far off, and in four salts with nearly degenerate d orbitals Fe's Mössbauer splittings were mostly 1.6 to 3 times too large."}, "notes": ["The gradients are for atoms at rest. Vzz is the tensor's principal value of largest size. A coupling is the size of eQVzz/h, for the isotope's tabulated quadrupole moment Q (Stone, IAEA, INDC(NDS)-0833, 2021). A site's number counts its element's sites in the structure's order.", "The gradients are those of the magnetic state, whose order, uneven filling of the orbitals or slight distortion can give a site a gradient or an asymmetry that the structure's symmetry forbids. Where it makes a site's atoms differ, the largest is given. An NQR line leaves out the hyperfine field of that order, which would split it.", "The remaining notes are on the crystal's structure and ground state.", "In our tests on oxides, the gap in r²SCAN with a U missed measured ones by 0.5 eV on average, and was about as often too wide as too narrow.", "r²SCAN+U can choose the wrong magnetic order, or give one to a crystal that really has none."], "values": {"sites": {"La": {"Vzz_1e21_V_per_m2": -11.1, "asymmetry": 0.32, "Vzz_axis": "at 42° to its shortest bond (to O)", "isotope": "139La", "quadrupole_coupling_size_MHz": 55.3, "highest_NQR_line_MHz": 11.7}, "Fe": {"Vzz_1e21_V_per_m2": -0.52, "asymmetry": 0.54}, "O1": {"Vzz_1e21_V_per_m2": 3.97, "asymmetry": 0.28, "isotope": "17O", "quadrupole_coupling_size_MHz": 2.46, "highest_NQR_line_MHz": 0.726}, "O2": {"Vzz_1e21_V_per_m2": 3.84, "asymmetry": 0.45, "isotope": "17O", "quadrupole_coupling_size_MHz": 2.38, "highest_NQR_line_MHz": 0.687}}}, "structure": {"cell": {"a": 5.588, "b": 7.868, "c": 5.558}, "sites": [["La", "4c", 0.0328, 0.25, 0.4928], ["Fe", "4a", 0, 0, 0], ["O", "4c", 0.4838, 0.25, 0.5768], ["O", "8d", 0.2157, 0.541, 0.7163]], "relaxed_in": "r²SCAN+U (U = 2.5 eV on Fe)", "starting_structure": "a measured one from the Crystallography Open Database"}, "ground_state": {"method": "r²SCAN+U", "program": "dft", "energy_above_hull_meV_per_atom": 0, "magnetic_order": "antiferromagnetic"}, "run_times": {"this_property": ["r²SCAN+U single point with electric field gradients (20 atoms, 150 k-points, spin-polarised): 34 s on 16 vCPUs (Intel Xeon)."]}}